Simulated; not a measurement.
{"material": "amorphous Si₄₈N₄₇H₅ at 2.860 g/cm³", "nominal_atomic_percent": {"H": 5.0, "N": 47.0, "Si": 48.0}, "how_its_cells_were_made": "Learned potentials (NEPs) cooled 6 melts of about 104 atoms (starting temperature 4000 K) at 8.8 to 35 K/ps, at the stated density. Of several coolings of each, the amorphous one of lowest energy was annealed by the learned potential PET-MAD. The amorphous ones were 4 from NEP89 and 2 from the NEP fitted to PBEsol. VASP, in r²SCAN+rVV10 without spin, then relaxed each glass's atoms at 0 K. Springs hindered gas molecules from forming while it was hot. The density is an input. So fast a quench leaves far more dangling bonds than a real film has, and the composition may really crystallise or unmix.", "cell": "Number 4 of 6. One cell's values scatter about the glass's.", "atoms_in_the_cell": {"H": 6, "N": 48, "Si": 49}, "structure": {"method": "A learned potential's quench, last relaxed in r²SCAN+rVV10 by our DFT code.", "cubic_cell_side_angstrom": 10.606, "positions_angstrom": {"H": [[8.18, 1.16, 9.04], [1.43, 1.15, 6.92], [0.24, 0.75, 1.08], [0.55, 8.62, 10.38], [8.47, 3.42, 9.28], [5.9, 3.05, 3.79]], "N": [[5.0, 5.6, 4.03], [7.45, 6.66, 5.39], [1.47, 9.17, 1.82], [9.36, 1.28, 2.88], [9.26, 9.88, 4.77], [3.24, 8.23, 10.56], [2.36, 5.41, 4.48], [3.53, 1.69, 8.96], [1.85, 3.5, 10.49], [5.21, 6.44, 1.19], [3.28, 4.52, 1.93], [7.79, 7.58, 7.8], [2.69, 0.99, 0.96], [4.37, 9.57, 2.04], [7.51, 5.98, 2.8], [0.65, 1.77, 9.34], [8.77, 9.45, 10.01], [9.15, 9.13, 2.18], [8.16, 1.68, 5.73], [3.46, 5.61, 9.75], [0.39, 7.58, 3.85], [10.18, 7.3, 0.96], [9.38, 5.59, 7.17], [9.79, 0.01, 7.5], [5.44, 7.52, 9.13], [5.26, 7.98, 6.29], [6.74, 4.15, 6.42], [6.01, 2.57, 9.78], [0.89, 3.2, 2.96], [8.85, 4.23, 4.79], [1.46, 5.32, 7.57], [2.97, 7.1, 2.49], [4.78, 10.47, 5.15], [0.79, 9.15, 9.53], [7.18, 4.39, 0.75], [5.58, 2.37, 4.52], [7.21, 9.76, 6.4], [2.95, 7.75, 7.97], [6.84, 10.56, 3.09], [6.55, 5.19, 8.83], [2.87, 8.46, 4.73], [5.79, 8.14, 3.73], [7.72, 6.96, 0.03], [5.79, 1.59, 7.12], [1.32, 0.48, 3.59], [10.26, 2.93, 6.94], [4.85, 9.9, 8.02], [4.19, 5.52, 6.97]], "Si": [[0.05, 4.5, 7.68], [0.27, 5.77, 0.5], [4.27, 0.65, 1.63], [5.74, 10.54, 6.74], [2.08, 7.07, 3.97], [8.59, 10.38, 3.23], [2.38, 3.96, 3.32], [8.19, 0.45, 10.34], [7.12, 3.02, 1.85], [0.05, 8.26, 2.28], [6.9, 5.99, 1.18], [9.53, 2.73, 5.41], [3.35, 0.16, 8.15], [3.18, 0.7, 5.89], [7.13, 3.88, 9.76], [1.75, 9.87, 4.89], [3.87, 5.08, 5.32], [4.18, 5.88, 2.47], [2.4, 8.86, 9.18], [2.45, 4.97, 0.42], [5.49, 4.58, 7.62], [3.76, 2.8, 4.91], [0.28, 3.59, 9.76], [4.98, 2.48, 8.44], [8.42, 4.49, 3.12], [5.44, 0.78, 3.69], [6.13, 9.05, 2.23], [8.63, 0.05, 6.17], [4.59, 8.68, 4.85], [3.05, 8.55, 1.61], [9.91, 9.27, 8.69], [6.98, 8.01, 6.38], [6.13, 1.39, 0.47], [2.25, 1.91, 10.11], [0.18, 1.78, 3.74], [10.35, 4.0, 1.86], [9.51, 7.35, 7.35], [4.39, 6.95, 10.32], [8.67, 8.26, 0.69], [4.6, 8.21, 7.83], [6.68, 2.5, 5.99], [10.4, 8.59, 5.22], [6.45, 6.58, 4.01], [9.1, 1.98, 1.29], [8.11, 5.19, 6.04], [0.2, 1.46, 7.73], [6.99, 6.85, 9.09], [2.86, 5.97, 8.08], [1.39, 0.25, 1.86]]}}, "density": {"method": "It's an input.", "g_per_cm3": 2.86}, "pressure": {"method": "The static pressure at that density, in r²SCAN+rVV10 by our DFT code.", "known_error": "It was within 1.5 GPa of VASP's in 19 films. It depends on the quench, and isn't a prediction of a deposited film's stress.", "gpa": 2.5}, "thermal_conductivity": {"method": "Calculated by the harmonic theory of Allen and Feldman, in r²SCAN+rVV10 without spin, by our plane-wave PAW DFT code. That relaxed the cell's atoms again at its volume, to 0.003 eV/Å, and found its force constants by perturbation theory, at 500 eV and the k-point (¼, ¼, ¼). They were interpolated to 4×4×4 wavevectors, with the long-ranged forces of the Born charges. A mode's diffusivity sums its couplings to the others by the heat flux, and we gave that sum's delta function a Gaussian's standard deviation of 1.7 meV, which is four spacings of the lower half of the modes. The modes have Bose–Einstein statistics, and the structure is frozen at every temperature. Anharmonicity, the long free paths of sound waves, any electrons' heat and a film's interfaces are left out.", "known_error": "It failed its check, and can read far too low. For 17 films of silicon nitride, silicon and carbon at room temperature, it gave a median 0.7 of the measured value, and 0.4 to 1.0 for eight in ten. It told them apart no better than one constant does. Hydrogenated silicon came out at a third of the measured value, and a bulk diamond-like carbon at under a tenth. Three carbon films read 0.8 to 1.5 at room temperature, and 0.4 to 0.9 at 100 K.", "cautions": ["Some of these results are doubtful; see the notes after them."], "at_300_k_w_per_m_k": 1.16, "along_x_y_and_z_at_300_k_w_per_m_k": [1.08, 1.3, 1.11], "by_temperature_w_per_m_k": {"100 K": 0.46, "150 K": 0.724, "200 K": 0.918, "250 K": 1.06, "300 K": 1.16, "400 K": 1.3, "500 K": 1.38, "600 K": 1.43}, "notes_on_the_results": {"cautions": ["In this cell, halving or doubling the Gaussian changes the value at 100 K by 14%."]}}, "dielectric_response": {"method": "Perturbation theory in r²SCAN+rVV10 by our DFT code, on a shifted 2×2×2 mesh, with the ions' part from the harmonic modes at Γ. One soft mode can dominate that part in a cell.", "known_error": "These weren't checked against measurements, and defect levels in a quenched cell's gap can inflate them. In 16 cells the electronic constant was a median 7% above that of a method in VASP, and the static one 11%.", "electronic_dielectric_constant": 5.6, "static_dielectric_constant": 9.99, "mean_born_charges_e": {"H": -0.2, "N": -2.73, "Si": 2.7}}, "run_times": ["r²SCAN+rVV10 relaxation, perturbation theory with a field and Allen–Feldman sums in our DFT code (103 atoms): 610 s on 16 vCPUs (AMD EPYC)."]}